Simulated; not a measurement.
{"material": "amorphous SiO₂/largely crystalline HfO₂ with an oxide layer of 50% Ba and 50% Sc", "family": "dipole layers between amorphous silica and largely crystalline hafnia", "design": {"dopant": "Sc", "codopant": "Ba", "share": 50}, "added_cations_1e14_per_cm2": {"Ba": 3.63, "Sc": 3.63}, "method": "Learned potentials made this structure. NEP89 quenched the two films, and PET-MAD relaxed them, and then, with every mass set to 25 u, melted the middle of the stack at 5000 K, held it at 3200 K for 4.5 ps, cooled it to 1400 K in 9 ps and then to 100 K, and relaxed it. r²SCAN at 500 eV (PAW, Γ point, dipole correction) then relaxed it for up to 12 steps, towards 0.12 eV/Å. Atoms tagged 0 stayed where the potentials put them, and those tagged 2 moved as one body. The undoped stacks' and crystalline oxides' values were calculated beforehand in the DFT code, with the same PAW files. A threshold shift is the vacuum step of a blank, which is the same stack with a layer of HfO₂, less this stack's.", "check_against_measurements": "This method missed its check: for six elements, differences between mean shifts were 0.32 V off, where 0.25 was allowed and predicting no change gives 0.44. That supports a large change's direction, and not its size. The other quantities are unchecked. No measured shift was compared for Ba. Measured with Sc alone, in other stacks: −0.05 V for a whole film of its oxide, with fixed charge taken out (Adachi et al., ECS Transactions 11(4), 157, 2007).", "limits": "There is no silicon channel, gate metal or fixed charge, and the layer was put at the interface by hand. The potentials have no explicit long-range electrostatics. PET-MAD's energies favour large dipoles more than r²SCAN's do, so it probably exaggerates differences between layers. The slab's free faces can set its gap. The melt's height is fixed by an assumed volume for each oxide, which the added thickness mostly repeats.", "note": "This is one small glass. Its step scatters from glass to glass by 0.6 to 1.2 V, depending on the layer, so only the mean of many is a prediction. A state's shares are as the DFT code divides it among the atoms, and another division would give other shares.", "zero_of_the_shifts": "The blank only adds HfO₂ to HfO₂, which should shift nothing, yet its vacuum step lies 0.26 ± 0.05 V from that of the stack with no layer, for an unknown cause. So the zero of these shifts is unsure by about that much, and those from the blank were mostly more negative than the measured ones.", "threshold_shift_of_all_cells_V": {"mean": -0.88, "standard_error": 0.081, "cells": 128, "mean_from_the_stack_with_no_layer": -0.615}, "r2SCAN": {"vacuum_step_hafnia_less_silica_eV": -4.121, "slab_gap_eV": 1.231, "highest_filled_state_shares": {"O": 0.92, "Si": 0.04, "Hf": 0.0, "Ba": 0.04, "Sc": 0.0}, "lowest_empty_state_shares": {"O": 0.4, "Si": 0.0, "Hf": 0.6, "Ba": 0.0, "Sc": 0.0}, "threshold_shift_V": 2.446, "largest_force_left_eV_per_angstrom": 0.092, "dopants": {"Ba": {"effective_coordination_number": 5.38, "oxygen_bond_angstrom": 2.703, "share_of_its_oxygens_on_Si": 0.78, "share_of_its_oxygens_on_Hf": 0.17}, "Sc": {"effective_coordination_number": 4.32, "oxygen_bond_angstrom": 2.041, "share_of_its_oxygens_on_Si": 0.71, "share_of_its_oxygens_on_Hf": 0.29}}, "Si_O_Si_bridges": 39, "oxygens_on_one_Si": 18, "O_O_bonds": 0}, "structure_from_the_learned_potentials": {"cell_angstrom": [10.5, 10.5, 29.0], "elements": "O O O Si O O O Si Si Si O O O O Si O O O O O O O O O O Si Si O O O Si Si O Si O O Si O O O Si Si Si O Si O O Si O O O O O O O O Si O Si O O Si Si O Si O Si Si O Si O O O Hf O O Hf O O Hf O O O Hf O O Hf Hf Hf O O Hf Hf O O O Hf Hf O O O O O O O Hf O Hf Hf Hf O O O O O O O Hf O O Hf O O Hf O Hf O O O Hf Hf O Hf O O O O O O O O Hf Hf O Ba Ba Ba O Sc Sc O O O O Sc O O Ba Sc O O O", "tags": "100111011010110110000010100110101110001000001010011100100010110000110111221221111112122221112211212222122111121212221111221121111111212112222121111111111111111111", "positions_angstrom": [[8.264, 7.893, 11.377], [8.244, 7.063, 5.016], [1.873, 1.411, 6.835], [1.133, 4.441, 15.631], [0.834, 8.684, 11.523], [2.358, 6.785, 10.122], [1.326, 9.439, 7.104], [6.045, 7.312, 15.036], [9.718, 2.6, 9.461], [7.905, 9.722, 8.311], [2.747, 2.165, 11.77], [9.821, 8.393, 6.294], [7.509, 6.854, 14.593], [8.911, 2.274, 12.84], [4.308, 3.884, 6.224], [4.553, 10.298, 13.57], [4.924, 3.667, 10.473], [9.495, 9.501, 8.641], [7.973, 9.884, 5.1], [5.726, 4.216, 5.501], [7.394, 2.097, 5.368], [3.8, 10.243, 7.329], [2.198, 10.404, 14.706], [7.485, 3.846, 7.417], [7.367, 5.818, 9.142], [7.238, 3.66, 5.804], [0.405, 1.994, 6.584], [0.5, 2.208, 10.402], [9.301, 5.511, 12.53], [1.698, 5.361, 7.571], [7.444, 9.236, 11.19], [2.68, 9.256, 7.952], [2.468, 3.848, 9.647], [4.697, 8.914, 12.774], [8.458, 1.882, 10.189], [7.784, 0.582, 7.43], [1.443, 4.853, 6.04], [3.001, 4.612, 5.53], [0.241, 4.172, 14.283], [8.394, 4.509, 5.026], [8.338, 4.94, 8.275], [3.43, 1.327, 7.225], [1.965, 6.646, 8.51], [0.536, 7.417, 8.567], [7.979, 1.565, 11.746], [4.382, 4.26, 7.828], [9.403, 4.172, 9.283], [0.031, 8.687, 7.697], [7.431, 8.528, 7.273], [2.464, 9.438, 9.58], [5.968, 8.924, 11.815], [5.321, 6.097, 15.889], [0.649, 3.451, 5.947], [0.347, 5.81, 5.237], [7.079, 9.685, 9.669], [4.195, 2.248, 6.137], [9.213, 5.822, 5.552], [9.158, 5.789, 7.179], [0.314, 5.066, 12.899], [9.852, 1.128, 5.704], [3.395, 8.468, 11.934], [1.776, 3.101, 10.904], [8.248, 0.815, 5.876], [3.086, 7.684, 7.891], [8.273, 8.459, 5.857], [10.147, 2.132, 7.98], [2.215, 8.32, 10.782], [3.992, 3.448, 9.192], [3.798, 1.894, 8.697], [3.665, 0.525, 14.783], [8.271, 10.43, 11.922], [4.931, 7.712, 13.893], [9.204, 1.056, 21.708], [5.28, 9.893, 22.409], [4.111, 2.454, 19.532], [4.007, 2.75, 23.607], [5.48, 6.213, 22.096], [9.309, 9.631, 19.667], [9.5, 7.953, 21.388], [3.095, 4.337, 19.59], [1.387, 4.582, 18.671], [9.307, 4.073, 18.264], [9.903, 8.442, 14.275], [2.9, 7.776, 23.353], [6.041, 3.096, 16.288], [1.112, 4.426, 21.914], [5.374, 2.68, 22.066], [7.834, 1.013, 23.245], [0.442, 6.422, 21.896], [9.084, 7.51, 17.752], [1.581, 0.932, 18.076], [7.739, 0.68, 19.738], [2.66, 4.429, 23.216], [3.461, 9.731, 23.802], [9.017, 3.813, 21.439], [7.209, 6.694, 21.031], [0.042, 2.624, 22.173], [2.655, 0.872, 19.79], [6.079, 8.162, 22.898], [6.928, 6.001, 23.594], [3.866, 4.333, 21.571], [6.394, 4.399, 21.69], [3.878, 7.886, 17.63], [8.794, 9.534, 23.207], [1.206, 8.371, 22.444], [0.224, 6.328, 18.297], [7.122, 2.649, 19.721], [5.268, 9.527, 17.555], [8.12, 4.516, 19.728], [8.055, 7.635, 22.768], [6.362, 0.65, 18.266], [9.203, 2.683, 23.726], [9.533, 9.941, 16.553], [1.529, 2.759, 23.779], [1.63, 6.185, 23.658], [1.184, 0.767, 22.238], [1.465, 9.724, 20.151], [8.093, 7.881, 19.579], [9.466, 1.333, 18.715], [3.998, 6.208, 19.636], [10.291, 9.863, 21.645], [3.934, 7.803, 21.695], [0.847, 3.071, 16.446], [5.724, 2.898, 18.159], [6.218, 0.07, 23.984], [5.144, 6.24, 17.901], [7.007, 9.404, 20.565], [1.359, 2.456, 20.221], [9.412, 6.093, 19.879], [2.827, 8.08, 19.43], [0.357, 2.762, 18.306], [2.658, 4.798, 15.31], [7.966, 4.327, 23.092], [6.373, 7.775, 18.488], [6.497, 0.952, 21.68], [1.46, 6.714, 20.142], [3.976, 9.855, 19.282], [6.728, 2.766, 23.575], [9.358, 6.059, 23.104], [3.884, 0.954, 21.731], [4.085, 6.041, 23.616], [0.106, 9.996, 18.099], [2.759, 1.15, 23.377], [6.518, 4.868, 18.591], [0.511, 0.612, 12.902], [6.55, 5.806, 11.305], [8.002, 3.983, 14.504], [0.48, 5.773, 16.375], [4.71, 2.644, 12.288], [4.469, 3.924, 15.16], [1.072, 6.457, 13.166], [6.379, 8.634, 15.987], [4.324, 0.1, 16.247], [4.153, 4.322, 17.852], [9.915, 7.57, 12.5], [3.89, 2.101, 14.471], [1.239, 8.159, 18.022], [2.05, 7.759, 15.056], [8.68, 8.31, 15.751], [1.113, 4.237, 11.811], [6.415, 1.782, 11.979], [5.358, 4.176, 13.446]]}, "structure_after_r2SCAN": {"cell_angstrom": [10.5, 10.5, 29.0], "elements": "O O O Si O O O Si Si Si O O O O Si O O O O O O O O O O Si Si O O O Si Si O Si O O Si O O O Si Si Si O Si O O Si O O O O O O O O Si O Si O O Si Si O Si O Si Si O Si O O O Hf O O Hf O O Hf O O O Hf O O Hf Hf Hf O O Hf Hf O O O Hf Hf O O O O O O O Hf O Hf Hf Hf O O O O O O O Hf O O Hf O O Hf O Hf O O O Hf Hf O Hf O O O O O O O O Hf Hf O Ba Ba Ba O Sc Sc O O O O Sc O O Ba Sc O O O", "tags": "100111011010110110000010100110101110001000001010011100100010110000110111221221111112122221112211212222122111121212221111221121111111212112222121111111111111111111", "positions_angstrom": [[8.094, 7.945, 11.392], [8.244, 7.063, 5.016], [1.873, 1.411, 6.835], [1.024, 4.534, 15.535], [0.703, 8.665, 11.414], [2.35, 6.797, 10.132], [1.326, 9.439, 7.104], [5.96, 7.403, 14.96], [9.715, 2.603, 9.444], [7.905, 9.722, 8.311], [2.74, 2.211, 11.748], [9.821, 8.393, 6.294], [7.423, 6.97, 14.504], [9.11, 2.197, 12.794], [4.308, 3.884, 6.224], [4.499, 10.423, 13.507], [4.91, 3.665, 10.453], [9.495, 9.501, 8.641], [7.973, 9.884, 5.1], [5.726, 4.216, 5.501], [7.394, 2.097, 5.368], [3.8, 10.243, 7.329], [2.152, 10.454, 14.671], [7.485, 3.846, 7.417], [7.384, 5.844, 9.134], [7.238, 3.66, 5.804], [0.405, 1.994, 6.584], [0.509, 2.214, 10.376], [9.196, 5.506, 12.422], [1.698, 5.361, 7.571], [7.296, 9.291, 11.166], [2.68, 9.256, 7.952], [2.468, 3.882, 9.636], [4.572, 9.017, 12.726], [8.47, 1.859, 10.189], [7.784, 0.582, 7.43], [1.443, 4.853, 6.04], [3.001, 4.612, 5.53], [0.114, 4.237, 14.222], [8.394, 4.509, 5.026], [8.338, 4.94, 8.275], [3.43, 1.327, 7.225], [1.965, 6.646, 8.51], [0.536, 7.417, 8.567], [8.032, 1.622, 11.759], [4.382, 4.26, 7.828], [9.394, 4.171, 9.294], [0.031, 8.687, 7.697], [7.431, 8.528, 7.273], [2.451, 9.45, 9.584], [5.778, 9.013, 11.697], [5.237, 6.189, 15.812], [0.649, 3.451, 5.947], [0.347, 5.81, 5.237], [7.031, 9.738, 9.64], [4.195, 2.248, 6.137], [9.213, 5.822, 5.552], [9.158, 5.789, 7.179], [0.207, 5.084, 12.811], [9.852, 1.128, 5.704], [3.21, 8.566, 11.994], [1.757, 3.135, 10.877], [8.248, 0.815, 5.876], [3.086, 7.684, 7.891], [8.273, 8.459, 5.857], [10.147, 2.132, 7.98], [2.128, 8.328, 10.75], [3.974, 3.443, 9.169], [3.798, 1.894, 8.697], [3.593, 0.626, 14.727], [8.047, 10.478, 11.969], [4.84, 7.821, 13.84], [9.077, 1.14, 21.593], [5.154, 9.976, 22.294], [4.026, 2.528, 19.449], [3.88, 2.834, 23.492], [5.353, 6.297, 21.981], [9.214, 9.698, 19.553], [9.381, 8.037, 21.285], [2.998, 4.409, 19.468], [1.284, 4.676, 18.588], [9.203, 4.113, 18.175], [9.868, 8.494, 14.183], [2.773, 7.859, 23.238], [5.954, 3.168, 16.203], [0.985, 4.51, 21.799], [5.247, 2.763, 21.951], [7.707, 1.097, 23.13], [0.316, 6.506, 21.781], [8.988, 7.6, 17.663], [1.498, 1.016, 17.963], [7.659, 0.763, 19.629], [2.533, 4.512, 23.101], [3.334, 9.814, 23.687], [8.895, 3.897, 21.336], [7.09, 6.777, 20.929], [-0.085, 2.708, 22.058], [2.563, 0.947, 19.655], [5.953, 8.245, 22.783], [6.802, 6.084, 23.479], [3.74, 4.417, 21.456], [6.268, 4.482, 21.574], [3.787, 7.973, 17.537], [8.667, 9.618, 23.092], [1.079, 8.454, 22.329], [0.123, 6.432, 18.184], [7.046, 2.721, 19.626], [5.175, 9.61, 17.458], [8.016, 4.584, 19.602], [7.928, 7.718, 22.653], [6.285, 0.716, 18.181], [9.076, 2.766, 23.611], [9.394, 10.035, 16.466], [1.402, 2.842, 23.664], [1.504, 6.268, 23.542], [1.057, 0.851, 22.123], [1.361, 9.82, 20.053], [7.995, 7.957, 19.471], [9.393, 1.399, 18.624], [3.884, 6.283, 19.534], [10.165, 9.947, 21.53], [3.807, 7.887, 21.58], [0.814, 3.162, 16.374], [5.638, 2.966, 18.045], [6.091, 0.154, 23.869], [5.049, 6.326, 17.808], [6.939, 9.485, 20.495], [1.27, 2.542, 20.122], [9.306, 6.167, 19.776], [2.721, 8.169, 19.318], [0.277, 2.845, 18.201], [2.541, 4.935, 15.234], [7.839, 4.41, 22.977], [6.268, 7.847, 18.42], [6.37, 1.035, 21.565], [1.342, 6.817, 20.047], [3.887, 9.927, 19.214], [6.601, 2.849, 23.46], [9.232, 6.143, 22.989], [3.757, 1.037, 21.616], [3.958, 6.125, 23.5], [0.003, 10.082, 17.97], [2.633, 1.233, 23.262], [6.414, 4.942, 18.494], [0.587, 0.56, 12.71], [6.373, 5.875, 11.178], [7.843, 3.873, 14.208], [0.358, 5.85, 16.297], [4.68, 2.733, 12.264], [4.349, 4.043, 15.103], [0.944, 6.485, 13.077], [6.261, 8.718, 15.925], [4.26, 0.238, 16.199], [4.057, 4.394, 17.74], [9.79, 7.576, 12.405], [3.799, 2.204, 14.441], [1.15, 8.248, 17.909], [2.003, 7.789, 14.893], [8.622, 8.378, 15.603], [1.075, 4.256, 11.784], [6.581, 2.174, 12.173], [5.2, 4.312, 13.4]]}, "run_times": ["melt and quench of 2 cells with the learned potential PET-MAD, 64 runs (162 atoms): 1,989 to 7,762 s each on 4 vCPUs (AMD EPYC, Intel Xeon).", "r²SCAN relaxation, 128 runs (162 atoms): 109 to 644 s each on 16 vCPUs (AMD EPYC, Intel Xeon).", "HSE06 single point, 4 runs (162 atoms): 524 to 730 s each on 16 vCPUs (AMD EPYC)."]}